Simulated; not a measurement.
{"formula": "BaMnO3", "space_group": "R-3m", "property": "orbital make-up of the electronic states", "method": {"name": "r²SCAN+U (U = 1.7 eV on Mn), with Löwdin's projections of the states", "program": "our DFT code", "known_error": "In our tests on eleven compounds of Cr to Ni, VASP's U, which acts on other orbitals than our DFT code's, gave the d states 1 to 9 points more of the valence edge, in one made the lowest empty state another band's, and moved the d states' centre up by up to 0.4 eV and the anion's p down by up to 0.6 in the five where those were compared, while another choice of orbitals often changes a share by 10 to 60% of itself."}, "notes": ["Our DFT code projects the states on free atoms' orbitals, made orthogonal by Löwdin's method, and our own script averages over energy, so counts and shares are approximate.", "A shell's centre is the mean energy of the middle 80% of its filled states, over all its element's atoms, and its marks are the means around their 10% and 90% points. Its count includes its share of the bonds, so a formally empty shell has one too.", "What a shell has below the lowest energy that is counted, as in the 2s bands of N, O and F, is left out, so its count can be short.", "Energies are from the valence-band top, and states are counted down to −12 eV, or −17 for Ba 5p. A shell may have gaps between its marks, so its centre is a mean and needn't be a level. Weight in a distant band can pull a mark far out, and the centre too.", "The U lowers the filled states of the shell that it acts on and raises the empty ones, so these figures depend on its size.", "The shares of the highest filled and the lowest empty state are means over any states that are degenerate with them. Those within 0.3 eV can differ, since a flatter band nearby can outweigh that state.", "The rest of the states lies in shells that aren't named, such as most elements' outer s, or in no orbital, as between the atoms. Most metals' empty p shells aren't projected on, so their neighbours' counts and shares take in part of that weight.", "The empty d shell of Ba is projected on for the shares, and not for the counts.", "The d shell of Ba is wide enough to take in part of the neighbours' states, so its weight in the filled states can be too high.", "These states are calculated without spin–orbit coupling, which would split Ba 5p.", "The remaining notes are on the crystal's structure and ground state.", "A crystal with this formula and space group has been made, but this one began from another, predicted structure, and needn't have the same arrangement of atoms.", "In our tests on oxides, the gap in r²SCAN with a U missed measured ones by 0.5 eV on average, and was about as often too wide as too narrow.", "r²SCAN+U can choose the wrong magnetic order, or give one to a crystal that really has none."], "values": {"filled_shells": {"Ba 5p": {"electrons_per_atom": 5.9, "centre_eV": -10.48, "lower_mark_eV": -10.9, "upper_mark_eV": -9.3}, "Mn 3d": {"electrons_per_atom": 4.8, "centre_eV": -3.63, "lower_mark_eV": -5.3, "upper_mark_eV": -1.0}, "O 2p": {"electrons_per_atom": 5.1, "centre_eV": -2.18, "lower_mark_eV": -4.6, "upper_mark_eV": -0.4}}, "shares_within_0.3_eV_of_the_valence_band_top_percent": {"O 2p": 87, "Mn 3d": 9, "Ba 5d": 2, "the rest": 2}, "shares_within_0.3_eV_of_the_conduction_band_bottom_percent": {"Mn 3d": 58, "O 2p": 33, "Ba 5d": 3, "the rest": 6}, "shares_of_the_highest_filled_state_percent": {"O 2p": 99, "the rest": 1}, "shares_of_the_lowest_empty_state_percent": {"Mn 3d": 60, "O 2p": 30, "Ba 5d": 2, "the rest": 8}}, "structure": {"cell": {"a": 5.689, "c": 35.466}, "sites": [["Ba", "3a", 0, 0, 0], ["Ba", "6c", 0, 0, 0.1337], ["Ba", "6c", 0, 0, 0.2654], ["Mn", "3b", 0, 0, 0.5], ["Mn", "6c", 0, 0, 0.3614], ["Mn", "6c", 0, 0, 0.4312], ["O", "9e", 0.5, 0, 0], ["O", "18h", 0.1464, 0.8536, 0.6028], ["O", "18h", 0.1489, 0.8511, 0.466]], "relaxed_in": "r²SCAN+U (U = 1.7 eV on Mn)", "starting_structure": "a calculated one from the Materials Project"}, "ground_state": {"method": "r²SCAN+U", "program": "our DFT code", "energy_above_hull_meV_per_atom": 0, "magnetic_order": "antiferromagnetic"}, "notes_on_the_results": {"notes": ["The highest energy at which Ba 5p holds most of the states is −9.99 eV, and the next band begins 4.00 eV above that."]}, "run_times": {"this_property": ["Our DFT code, r²SCAN+U single point with density of states, 2 runs (50 atoms, 5×5×5 k-mesh, 11×11×11 k-mesh for the density of states, spin-polarised): 20 to 21 min each on 16 vCPUs (Intel Xeon).", "Of these, the runs added for the analysis of the shells (methods run: r²SCAN+U) used 5.7 vCPU-hours.", "Of these, the runs added for the analysis of the band edges (methods run: r²SCAN+U) used 5.2 vCPU-hours.", "A calculation may also rest on runs that weren't added for it."]}}